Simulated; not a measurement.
{"formula": "Rb2NaMnO4", "space_group": "P2_1/m", "property": "magnetocrystalline anisotropy and orbital moments", "method": {"name": "r²SCAN with spin–orbit coupling, in the projected form, by second variation", "program": "dft", "known_error": "Our tests hardly cover such a crystal, and so don't give its error. r²SCAN has no unique form for spins that can tilt. On 60 random magnets with small cells, in the DFT code but with older PAW data and coarser k-meshes, the spin–orbit part in its multicollinear form, which we trust less, differed from the projected form's by a median of 21%, and had the other sign for 6. In the projected form, second variation came within 10% of self-consistent runs for 56 of the 58 of those that had both."}, "notes": ["These values belong to the calculated collinear order, which may well not be the real one, and another order would have others.", "The anisotropy is for 0 K, and includes the dipolar energy. We haven't tested the orbital moments against measurements.", "An element's sites are numbered as they come in the structure.", "The remaining notes are on the crystal's structure and ground state.", "In our tests on oxides, the gap in r²SCAN with a U missed measured ones by 0.5 eV on average, and was about as often too wide as too narrow.", "r²SCAN+U can choose the wrong magnetic order, or give one to a crystal that really has none."], "caution": "Some of these results are doubtful; see the notes after them.", "values": {"anisotropy_constant_MJ_per_m3": 0.0002, "anisotropy_energy_meV_per_magnetic_atom": 0.0002, "easy_axis": "b", "hard_axis": "[−0.13 0 1]", "direction_is_clear_of_the_known_error": false, "spin_magnetisation_T": 0.17, "orbital_moments_μB": {"spins along b": {"Mn": -0.02, "O1": 0.003, "O2": 0.003}, "spins along [1 0 0.11]": {"Mn": -0.021, "O1": 0.004, "O2": -0.002}}}, "structure": {"cell": {"a": 5.903, "b": 5.963, "c": 7.869, "beta": 92.45}, "sites": [["Rb", "2e", 0.1298, 0.25, 0.1749], ["Rb", "2e", 0.6953, 0.25, 0.489], ["Na", "2e", 0.6205, 0.25, 0.9702], ["Mn", "2e", 0.2015, 0.25, 0.7446], ["O", "2e", 0.2002, 0.25, 0.5307], ["O", "2e", 0.9338, 0.25, 0.8145], ["O", "4f", 0.3423, 0.0218, 0.8242]], "relaxed_in": "r²SCAN+U (U = 1.7 eV on Mn)", "starting_structure": "a measured one from the Crystallography Open Database"}, "ground_state": {"method": "r²SCAN+U", "program": "dft", "energy_above_hull_meV_per_atom": 0, "magnetic_order": "ferromagnetic", "kind_of_order_is_decided_in_this_method": false}, "notes_on_the_results": {"notes": ["These values may be far off, even in sign, since it is an insulator whose Mn has 2 of one spin's d orbitals, and none of the other's, over 80% full.", "Spin–orbit coupling is added to the collinear state by second variation. In r²SCAN the spin moments within atomic spheres are Mn 1.45, O1 0.05, O2 0.05, O3 0.06 μB. This calculation leaves out the U, so its moments and gap differ from the ground state's. Without spin–orbit coupling, and on a rough k-mesh, the gap is about 2.0 eV.", "The easiest direction comes out as b. Spins along [1 0 0.11] cost 0.0002 meV per magnetic atom more, and along [−0.13 0 1], the hardest, 0.0056. The barrier between the first two is K = 0.0002 MJ/m³. K is less than semilocal functionals usually miss by in an insulator, so which direction is easier isn't settled.", "In meV per magnetic atom, the energy along [1 0 0.11] less that along b is made of +0.0002 from spin–orbit coupling in second variation and +0.0000 from the dipolar fields between the atoms (without a sample's shape). Half the change in each element's spin–orbit energy is Rb +0.0003, Na +0.0000, Mn −0.0004, O +0.0003. That splits what two elements cause together equally between them, and would add up to the first part if second order were exact.", "Orbital moments are means over a site's atoms, projected on orthogonalised (Löwdin) atomic orbitals, in second variation, and positive where parallel to the atom's spin.", "The anisotropy field 2|K|/M would be 0.0033 T and the hardness 0.10, but no field, magnetic hardness or energy product is given as a value, since K's sign isn't settled.", "The elements' parts nearly cancel, so second variation may be far off a self-consistent result.", "The dipolar part is summed over the spin density of the run without spin–orbit coupling. It leaves out each atom's field on itself, taking an atom to be all the points that lie nearest to it. With touching spheres as the atoms, it would be +0.0008 meV per magnetic atom, in place of +0.0000.", "In its projected form, r²SCAN sees the spin density only along the direction that is being tested, so a tilt of the spins away from that direction has no exchange field.", "The finest k-mesh has 288 points, with a smearing of 0.05 eV. The directions are compared by their free energies at that smearing. The PAW data and the cutoff, of 594 eV, are the defaults of the DFT code.", "The remaining notes are on the crystal's structure and ground state.", "The magnetic order is undecided, since the lowest states are too close to rank with confidence.", "The gap depends on the order: in r²SCAN+U and on the same k-points, another state, with opposed spins and no net moment, has a gap that is 0.18 eV wider."]}, "run_times": {"this_property": ["r²SCAN single point (16 atoms, 36 k-points, spin-polarised): 18 s on 4 vCPUs (Intel Xeon).", "NumPy and SciPy, dipolar sum over the spin density: 15 s on 4 vCPUs (Intel Xeon).", "r²SCAN single point with force-theorem magnetic anisotropy, continued from the converged state (16 atoms, 36 k-points, 288-point k-mesh for the non-self-consistent bands, spin-polarised): 2.6 min on 4 vCPUs (Intel Xeon).", "Together these used 12 vCPU-minutes."]}}